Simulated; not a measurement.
{"formula": "La2CrSbO7", "space_group": "Imma", "property": "electric field gradients and quadrupole couplings", "method": {"name": "r²SCAN+U (U = 1 eV on Cr)", "program": "dft", "known_error": "In our tests on 74 crystals, none a known magnet or with a U, 83 quadrupole couplings lay typically 10% from the measured ones, but small ones can be far off, and in four salts with nearly degenerate d orbitals Fe's Mössbauer splittings were mostly 1.6 to 3 times too large."}, "notes": ["The gradients are for atoms at rest. Vzz is the tensor's principal value of largest size. A coupling is the size of eQVzz/h, for the isotope's tabulated quadrupole moment Q (Stone, IAEA, INDC(NDS)-0833, 2021). A site's number counts its element's sites in the structure's order.", "Spin–orbit coupling is left out, which can move the gradients at and beside Sb. In our tests it moved some heavy elements' by next to nothing, and Bi's in Bi₂Se₃ by over half.", "The gradients are those of the magnetic state, whose order, uneven filling of the orbitals or slight distortion can give a site a gradient or an asymmetry that the structure's symmetry forbids. Where it makes a site's atoms differ, the largest is given. An NQR line leaves out the hyperfine field of that order, which would split it.", "The remaining notes are on the crystal's structure and ground state.", "In our tests on oxides, the gap in r²SCAN with a U missed measured ones by 0.5 eV on average, and was about as often too wide as too narrow.", "r²SCAN+U can choose the wrong magnetic order, or give one to a crystal that really has none."], "caution": "Some of these results are doubtful; see the notes after them.", "values": {"sites": {"La1": {"Vzz_1e21_V_per_m2": -15.2, "asymmetry": 0.64, "isotope": "139La", "quadrupole_coupling_size_MHz": 75.8, "highest_NQR_line_MHz": 15.5}, "La2": {"Vzz_1e21_V_per_m2": -19.5, "asymmetry": 0.24, "isotope": "139La", "quadrupole_coupling_size_MHz": 97.2, "highest_NQR_line_MHz": 20.7}, "Cr": {"Vzz_1e21_V_per_m2": -3.34, "asymmetry": 0.53, "isotope": "53Cr", "quadrupole_coupling_size_MHz": 12.1, "highest_NQR_line_MHz": 6.34}, "Sb": {"Vzz_1e21_V_per_m2": 11.6, "asymmetry": 0.19, "Vzz_axis": "at 87° to its shortest bond (to O)", "isotope": "121Sb", "quadrupole_coupling_size_MHz": 153, "highest_NQR_line_MHz": 45.6}, "O1": {"Vzz_1e21_V_per_m2": 0.25, "asymmetry": 0.06, "isotope": "17O", "quadrupole_coupling_size_MHz": 0.154, "highest_NQR_line_MHz": 0.046}, "O2": {"Vzz_1e21_V_per_m2": 7.92, "asymmetry": 0.76, "isotope": "17O", "quadrupole_coupling_size_MHz": 4.9, "highest_NQR_line_MHz": 1.35}, "O3": {"Vzz_1e21_V_per_m2": 4.14, "asymmetry": 0.94, "isotope": "17O", "quadrupole_coupling_size_MHz": 2.56, "highest_NQR_line_MHz": 0.684}, "O4": {"Vzz_1e21_V_per_m2": 8.23, "asymmetry": 0.52, "isotope": "17O", "quadrupole_coupling_size_MHz": 5.1, "highest_NQR_line_MHz": 1.46}}}, "structure": {"cell": {"a": 7.464, "b": 7.478, "c": 10.488}, "sites": [["La", "4a", 0, 0, 0], ["La", "4c", 0.25, 0.25, 0.25], ["Cr", "4d", 0.25, 0.25, 0.75], ["Sb", "4b", 0, 0, 0.5], ["O", "4e", 0, 0.25, 0.1276], ["O", "4e", 0, 0.25, 0.4263], ["O", "4e", 0, 0.25, 0.8315], ["O", "16j", 0.1956, 0.0454, 0.6248]], "relaxed_in": "r²SCAN+U (U = 1 eV on Cr)", "starting_structure": "a guess, made by putting other elements into another crystal's structure, and relaxing or resizing it with learned potentials"}, "ground_state": {"method": "r²SCAN+U", "program": "dft", "energy_above_hull_meV_per_atom": 30, "magnetic_order": "ferromagnetic", "kind_of_order_is_decided_in_this_method": false}, "notes_on_the_results": {"notes": ["By Löwdin's projections, Sb's p orbital along the axis of Vzz holds 0.58 electrons, and the two across it 0.59 each on average. These counts move charge from anions to cations, so they compare only between sites with like neighbours, and to about 0.03 electron. In our tests an imbalance of under 0.2 electron followed the gradient poorly.", "Where the asymmetry is near 1, Vzz's sign and axis say little.", "The remaining notes are on the crystal's structure and ground state.", "The magnetic order is undecided, since the lowest states are too close to rank with confidence.", "The gap depends on the order: in r²SCAN+U and on the same k-points, another state, with opposed spins and no net moment, has a gap that is 0.15 eV wider."]}, "run_times": {"this_property": ["r²SCAN+U single point with electric field gradients (22 atoms, 128 k-points, spin-polarised): 26 s on 16 vCPUs (AMD EPYC).", "r²SCAN+U single point (22 atoms, 128 k-points, spin-polarised): 38 s on 16 vCPUs (AMD EPYC).", "Together these used 17 vCPU-minutes."]}}